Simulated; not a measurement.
{"formula": "PrCuO2", "space_group": "R-3m", "property": "elastic stiffness", "method": {"name": "r²SCAN, from the stresses under strains of about 1% with the atoms relaxed, at 0 K", "program": "our DFT code", "known_error": "In our tests of r²SCAN on semiconductors and insulators without moments, the bulk modulus was typically 6% from the measured one (167 crystals), and the shear modulus 4%, mostly too high (57)."}, "notes": ["The constants are the independent ones, in Voigt's notation, with x along a and y in the plane of a and b.", "The first three moduli are a polycrystal's, as Hill's means of Reuss's and Voigt's bounds, and they give the sound speeds and the Debye temperature. The hydrostatic bulk modulus is a single crystal's, in the limit of zero pressure. The minimum conductivity is Cahill's estimate of what vibrations alone would carry in the same solid fully disordered, at high temperature, and isn't the crystal's.", "An elastically stable crystal can still have unstable vibrations.", "With 4f held in the core, any softening from those electrons' order or their response to a strain is left out. In our tests on 19 such crystals of trivalent lanthanides, eight of them elements, the bulk modulus was typically 4% from the measured one.", "The remaining notes are on the crystal's structure and ground state.", "Pr is calculated as trivalent, with its 4f electrons held in the core, so their moment and levels are left out. Its PAW file is pslibrary's, regenerated with an added f projector that was set by agreement with VASP.", "r²SCAN binds monovalent Cu in oxides too weakly against divalent Cu and the metal, by about 0.1 eV for each Cu atom in our test against measurement. So it makes Cu₂O unstable against CuO and Cu, though the real one is stable. Pr's filled 4f level can really lie above the anions' bands, and narrow the gap greatly.", "r²SCAN puts Cu's and Ag's filled d levels too high, so such a compound's gap is typically 0.8 to 1.5 eV too narrow, and can close."], "caution": "Some of these results are doubtful; see the notes after them.", "values": {"bulk_modulus_GPa": 114, "shear_modulus_GPa": 27.3, "young_modulus_GPa": 75.9, "poisson_ratio": 0.39, "elastically_stable": true, "elastic_constants_GPa": {"C11": 169, "C12": 68.3, "C13": 85.6, "C33": 223, "C44": 10.0, "C14": -2.1}, "density_g_per_cm3": 5.55, "hydrostatic_bulk_modulus_GPa": 112, "bulk_modulus_bounds_GPa": [112, 116], "shear_modulus_bounds_GPa": [19.2, 35.5], "universal_anisotropy_index": 4.3, "bulk_over_shear_modulus": 4.17, "young_moduli_along_x_y_z_GPa": [126, 126, 161], "linear_compressibilities_along_x_y_z_per_TPa": [3.59, 3.59, 1.73], "longitudinal_sound_speed_km_per_s": 5.2, "transverse_sound_speed_km_per_s": 2.22, "mean_sound_speed_km_per_s": 2.51, "debye_temperature_K": 287, "minimum_lattice_thermal_conductivity_W_per_m_K": 0.79}, "structure": {"cell": {"a": 3.796, "c": 17.014}, "sites": [["Pr", "3a", 0, 0, 0], ["Cu", "3b", 0, 0, 0.5], ["O", "6c", 0, 0, 0.3944]], "relaxed_in": "r²SCAN", "starting_structure": "a measured one from the Crystallography Open Database"}, "ground_state": {"method": "r²SCAN", "program": "our DFT code", "energy_above_hull_meV_per_atom": 35, "magnetic_order_without_4f_moments": "none"}, "notes_on_the_results": {"notes": ["The crystal is so anisotropic that its polycrystal's shear modulus, and what follows from that, is only a rough guide."]}, "run_times": {"this_property": ["Our DFT code, r²SCAN relaxation in a fixed cell for the elastic constants, 5 runs (4 atoms, 256 k-points): from 5 s (1 step) to 12 s (3 steps) on 4 vCPUs (AMD EPYC), summing to 49 s."]}}